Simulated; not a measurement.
{"property": "capture of carriers at a defect's level", "host": "silicon", "formula": "Si", "space_group": "Fd-3m", "defect": "an interstitial Ti", "symbol": "Ti_i", "level": "(+2/+1)", "series": ["Capture at the levels of Ti_i in silicon", "Capture at the (+2/+1) level of Ti_i in silicon, alone and with a neighbouring defect", "Capture at the (+2/+1) level of interstitials in silicon", "Capture at the (+2/+1) level of interstitial Ti, in several hosts"], "method": "Every value is calculated by DFT, and not measured, in our plane-wave PAW DFT code. Each is under its method's name: the screened hybrid HSE06; DD-r²SCAN, which is r²SCAN with a share of 1/ε∞ = 0.089 of unscreened exact exchange; the middle-range hybrid HISS; or plain r²SCAN, whose gap is too narrow. The cell has 216 sites, on r²SCAN's lattice, with a shifted 2×2×2 k-mesh and smooth cutoffs centred on 330 eV (HSE06 and HISS) and 360 eV (DD-r²SCAN and r²SCAN). Each charge's start came from a search of many sites, shapes and spins in r²SCAN and HSE06. HSE06 relaxed those starts. To find two states that a downhill path joins, one charge's structure is then given the other charge and relaxed. Each method relaxed both states at those spins, and followed each along the line through the minima, with closed shells kept unpolarised. Lower electronic states were searched for at both minima's structures, and not at the other points. The points take a looser SCF tolerance than the default, which moved a test's energy by under 0.2 meV. Where the carrier leaves its orbital on the defect, the difference of the two curves is extended as a straight line. Levels have Kumagai and Oba's correction (Phys. Rev. B 89, 195205), and count from that method's own band edges. Cross-sections follow Alkauskas, Yan and Van de Walle (Phys. Rev. B 90, 075202), on each method's anharmonic curves. All take HSE06's electron–phonon coupling with the bands within 26 meV of the edge, uncorrected for the cell's charge, and a point charge's Sommerfeld factor at HSE06's harmonic mean mass. That analysis is by our own code. There is no spin–orbit coupling, dispersion term, vibrational entropy or narrowing of the gap by vibrations.", "lab_check": {"result": "This kind missed most of the marks that were set before it was compared with measurements. Only its levels passed. The figures are HSE06's, mostly for Si, Ge and GaN, and no gate oxide or silicon nitride was checked.", "levels": "Passed in HSE06 and DD-r²SCAN, and missed in the other two. 55 of 57 were found, and missed by 0.13 eV on average (10% of the gap), and by up to 0.67. DD-r²SCAN's missed by 0.13, HISS's by 0.18 and r²SCAN's by 0.28. Differences within a host missed by 0.14 eV, which is 90% of their mean size, though those over 0.2 eV had the right sign in 93% of pairs. The only three in oxides (Ga₂O₃ and ZnO) were all about 0.4 eV too shallow (34 to 71% of their depth). HSE06's gaps of GaN and AlN are 8% too narrow, and the other hybrids' 5 to 16% too wide. Oxides' gaps may be further off.", "relaxation_energies": "Missed. 20 were too large by 0.17 eV on average (53% of the measured mean), as an offset and not a factor, and the other hybrids' were larger still. In GaN about 0.07 eV of that comes from how the measured ones are defined. Changes within a host were good to 28%, and those over 0.1 eV had the right sign in 96% of pairs. Ten phonon energies were 37% too low, largely as they leave out the ions beyond the cell.", "light": "Missed. All 16 energies were too low, by 0.45 eV on average (17%; DD-r²SCAN's missed by 12% and HISS's by 11%) and by up to 1.3 in ZnO, though changes over 0.2 eV within a host all had the right sign. Ten widths in GaN were within 11% on average, but their order was unreliable.", "cross_sections": "Missed badly. 30 of 44 got a value. The 16 that release under three times their relaxation energy were off by a median factor of 10, and by up to 10⁵. The other 14 were off by a median factor of about 6,000, and by up to 10¹⁰ or more, nearly all too low, as were all 7 at attractive centres.", "barriers": "Missed. The cross-sections' own had a value for only 11, which missed by 0.02 eV on average, or as much as their size. Of the 16 classical barriers on the curves, 8 were under 0.1 eV, and the rest were 0.12 to 2.3 eV. So a high barrier or a small cross-section here doesn't show that the real capture is slow."}, "known_error": "A random sample, of 69 levels of 25 defects, was repeated in HSE06 in a cell about twice as large, at one k-point. In gaps over 2 eV the levels moved by 0.3% of the gap on average, the relaxation energies by 1.5% of their mean and the barriers by 5% of theirs. In narrower gaps those were 1.3%, 7% and 27%, the last mostly in a few cases. Cross-sections typically moved under twofold, but at worst by over 10⁵ (in Ge). By the later, fuller set of those repeats, about one in nine distances between the minima, and one in seven Huang–Rhys factors, moved by 10% or more. Searching 26 crossings in all coordinates changed their barriers by about 20% of their mean, and lowered 5 by over 0.1 eV. In a small cell, VASP's HSE06 repeated 172 sums of the two relaxation energies to 0.3% of their mean in the wider gaps, and to 0.5% in the narrower. In one more it ended in another electronic state, and was 55% higher. A barrier that rests on an extended curve is rough. Searching 47 defects again, with three times the random moves, found a state that was over 0.1 eV lower at 5 of their 154 stable charges (3%), all in oxides.", "definitions": "Q is the mass-weighted distance along the straight line from the higher charge's minimum (x = 0) to the lower's (x = 1). A charge's relaxation energy is its energy at the other's structure above its own minimum. Its phonon energy is from the cell's curvature along Q about that minimum, and its Huang–Rhys factor counts the phonons in its relaxation. A barrier on the curves is the least classical energy at which the two states meet, with the carrier at its band's edge. Tunnelling or a crossing off the line can make a real activation energy far lower, and a repulsive centre's field adds to it. Marcus's is (released − λ)²/4λ, for the mean relaxation energy λ, where the two are within twofold. A capture is inverted if it releases more than the final charge's relaxation energy. Light's energies are vertical ones, between the level and that band's edge. They're given where they lie in the gap and both charges keep the carrier on the defect, and don't show that it glows. A width is at half height, for a Gaussian. It takes one vibration along the line for all those in the cell, and so is narrower than they would give wherever soft and stiff ones both take part. A cross-section is for direct capture by many phonons alone, into one final structure, and is the coefficient over √(3kT/m), with the density-of-states mass. It leaves out capture through excited or hydrogen-like states, other vibrations, Auger capture and light, so a real one can be far larger. The carrier is taken to be in its band, though many oxides trap holes by themselves. A host's atom between the sites, with an empty site beside it, has sometimes just swung aside by about 1 Å, with its bonds whole. A small v is a vacancy.", "notes_with_values_in_HSE06_unless_they_name_another_method": ["Some of these results are doubtful; see the notes after them."], "band_gap_eV": {"HSE06": 1.14, "DD-r²SCAN": 1.15, "HISS": 1.42, "r²SCAN": 0.77}, "level_above_valence_band_eV": {"HSE06": 0.13, "DD-r²SCAN": 0.06, "HISS": 0.33, "r²SCAN": -0.11}, "distance_between_the_minima_u½Å": {"HSE06": 0.83, "DD-r²SCAN": 0.82, "HISS": 0.81, "r²SCAN": 0.79}, "longest_move_of_an_atom_Å": {"HSE06": 0.06, "DD-r²SCAN": 0.06, "HISS": 0.07, "r²SCAN": 0.06}, "states": [{"charge": 2, "net_spin_μB": 2, "structure_in_HSE06": "One Ti lies between the sites, with 10 Si at 2.48 to 2.81 Å.", "relaxation_energy_eV": {"HSE06": 0.06, "DD-r²SCAN": 0.06, "HISS": 0.06, "r²SCAN": 0.05}, "phonon_energy_meV": {"HSE06": 27, "DD-r²SCAN": 27, "HISS": 28, "r²SCAN": 26}, "Huang_Rhys_factor": {"HSE06": 2.2, "DD-r²SCAN": 2.2, "HISS": 2.3, "r²SCAN": 2.0}}, {"charge": 1, "net_spin_μB": 3, "structure_in_HSE06": "One Ti lies between the sites, with 10 Si at 2.47 to 2.77 Å.", "relaxation_energy_eV": {"HSE06": 0.06, "DD-r²SCAN": 0.06, "HISS": 0.06, "r²SCAN": 0.05}, "phonon_energy_meV": {"HSE06": 28, "DD-r²SCAN": 28, "HISS": 29, "r²SCAN": 27}, "Huang_Rhys_factor": {"HSE06": 2.2, "DD-r²SCAN": 2.2, "HISS": 2.2, "r²SCAN": 2.0}}], "electron_capture": {"reaction": "Ti_i(+2) + e⁻ → Ti_i(+1)", "centre": "attractive", "energy_released_eV": {"HSE06": 1.01, "DD-r²SCAN": 1.08, "HISS": 1.09, "r²SCAN": 0.88}, "barrier_rests_on_an_extended_curve_in": "HSE06, DD-r²SCAN and r²SCAN", "barrier_on_the_curves_eV": {"HSE06": "over 2.5", "DD-r²SCAN": "over 2.5", "HISS": "over 2.5", "r²SCAN": "over 2.5"}, "Marcus's_barrier_eV": {"HSE06": "over 2.5", "DD-r²SCAN": "over 2.5", "HISS": "over 2.5", "r²SCAN": "over 2.5"}, "emitted_light_eV": {"HSE06": 0.95, "DD-r²SCAN": 1.02, "HISS": 1.03}, "its_width_at_0_K_eV": {"HSE06": 0.09, "DD-r²SCAN": 0.1, "HISS": 0.1}, "absorbed_light_that_frees_the_carrier_eV": {"HSE06": 1.07, "DD-r²SCAN": 1.14, "HISS": 1.16}, "doubts_on_the_cross_section": "In HSE06 the capture releases over three times its relaxation energy, where one vibration gives far too little, and other routes usually take over. An attractive centre often captures much faster through its hydrogen-like states.", "direct_multiphonon_cross_section_at_300_K_cm²": {"HSE06": "under 1e-24", "DD-r²SCAN": "under 1e-24", "HISS": "under 1e-24", "r²SCAN": "under 1e-24"}, "in_HSE06": {"coupling_eV_per_u½Å": 0.024, "coupling_taken_at": "Ti_i(+1)", "Sommerfeld_factor_at_300_K": 15.0}}, "hole_capture": {"reaction": "Ti_i(+1) + h⁺ → Ti_i(+2)", "centre": "repulsive", "energy_released_eV": {"HSE06": 0.13, "DD-r²SCAN": 0.06, "HISS": 0.33, "r²SCAN": -0.11}, "barrier_rests_on_an_extended_curve_in": "HSE06, DD-r²SCAN and HISS", "barrier_on_the_curves_eV": {"HSE06": 0.02, "DD-r²SCAN": 0.0, "HISS": 0.29, "r²SCAN": 0.12}, "Marcus's_barrier_eV": {"HSE06": 0.02, "DD-r²SCAN": 0.0, "HISS": 0.27, "r²SCAN": 0.13}, "emitted_light_eV": {"HSE06": 0.07, "HISS": 0.26}, "its_width_at_0_K_eV": {"HISS": 0.1}, "absorbed_light_that_frees_the_carrier_eV": {"HSE06": 0.19, "DD-r²SCAN": 0.12, "HISS": 0.39}, "doubts_on_the_cross_section": "With the coupling at Ti_i(+1) instead, HSE06 gives 7.7e-17 cm².", "direct_multiphonon_cross_section_at_300_K_cm²": {"HSE06": 7.3e-18, "DD-r²SCAN": 6.9e-18, "HISS": 4.3e-20, "r²SCAN": 1.4e-20}, "its_range_among_the_hybrids_in_decades": 2.2, "in_HSE06": {"coupling_eV_per_u½Å": 0.0036, "coupling_taken_at": "Ti_i(+2)", "Sommerfeld_factor_at_300_K": 0.042, "coefficient_at_300_K_cm³_per_s": 1.1e-10, "cross_section_cm²": {"150 K": 2.6e-18, "450 K": 1.1e-17}, "its_activation_energy_near_300_K_eV": 0.03}}, "agreement_between_methods": {"the_level_lies": {"in the gap's lower half": "HSE06, DD-r²SCAN and HISS", "outside the gap": "r²SCAN"}, "the_lower_barrier_on_the_curves_is": {"the hole's": "HSE06, DD-r²SCAN, HISS and r²SCAN"}, "the_electron's_capture_is": {"inverted": "HSE06, DD-r²SCAN, HISS and r²SCAN"}, "the_hole's_capture_is": {"inverted": "HSE06, DD-r²SCAN and HISS", "not inverted": "r²SCAN"}, "range_of_λ_among_the_hybrids_as_percent_of_its_mean": 6}, "atoms_in_HSE06": {"orbital_that_takes_the_carrier": "By Löwdin's projections at x = 0.5 and one k-point, which can make like atoms differ, it has 51% on Ti1 (mostly d), 7% on Si5 (mostly p), 7% on Si7 (mostly p) and 7% on Si6 (mostly p), and 5% on the half of the atoms that is furthest from the defect.", "bonds_and_near_distances_that_change_most_Å_from_+2_to_+1": ["Si3–Si5 2.471 → 2.423", "Si1–Si6 2.470 → 2.423", "Si2–Si7 2.470 → 2.423", "Si4–Ti1 2.514 → 2.473", "Si10–Ti1 2.809 → 2.768", "Si9–Ti1 2.809 → 2.768"], "columns": "atom | place at x = 0, in Å from the defect's middle | move to x = 1, in Å | moments at x = 0 and 1, in μB", "nearest_atoms": ["Ti1 | 0.00 0.00 0.00 | 0.01 0.01 -0.01 | 1.20 1.52", "Si1 | -1.38 1.45 -1.45 | -0.03 -0.01 0.01 | 0.04 0.08", "Si2 | 1.45 -1.38 -1.45 | -0.01 -0.03 0.01 | 0.04 0.08", "Si3 | 1.45 1.45 1.38 | -0.01 -0.01 0.03 | 0.04 0.08", "Si4 | -1.45 -1.45 1.45 | 0.04 0.04 -0.04 | 0.07 0.08", "Si5 | -0.01 -0.01 2.74 | 0.02 0.02 0.01 | 0.04 0.10", "Si6 | -2.74 -0.01 0.01 | -0.01 0.02 -0.02 | 0.04 0.10", "Si7 | -0.01 -2.74 0.01 | 0.02 -0.01 -0.02 | 0.04 0.10", "Si8 | 0.02 2.81 -0.02 | 0.00 -0.03 0.00 | 0.07 0.10", "Si9 | 2.81 0.02 -0.02 | -0.03 0.00 0.00 | 0.07 0.10", "Si10 | 0.02 0.02 -2.81 | 0.00 0.00 0.03 | 0.07 0.10", "Si11 | -2.80 -2.80 2.80 | 0.04 0.04 -0.04 | 0.00 0.01"]}, "curves_in_HSE06": {"columns": "x | Q in u½Å | the cell's energy in eV above its own minimum, of Ti_i(+2) | of Ti_i(+1). Brackets mark a point that the curve leaves out, as one charge's electrons are changing their state there or before it, and a dash one that wasn't obtained.", "points": ["-7.17 | -5.92 | 2.586 | (3.163)", "-5.14 | -4.25 | 1.384 | 1.908", "-3.27 | -2.70 | 0.585 | 0.987", "-1.53 | -1.26 | 0.134 | 0.369", "0.00 | 0.00 | 0.000 | 0.061", "0.25 | 0.21 | 0.004 | 0.035", "0.50 | 0.41 | 0.015 | 0.016", "0.75 | 0.62 | 0.034 | 0.004", "1.00 | 0.83 | 0.060 | 0.000", "2.50 | 2.07 | (0.192) | 0.149", "3.98 | 3.29 | – | 0.619", "5.40 | 4.46 | – | 1.420", "6.83 | 5.65 | – | 2.622"]}, "host_crystal": {"primitive_cell_Å": ["0.0000 2.7221 -2.7221", "-2.7221 -2.7221 0.0000", "0.0000 2.7221 2.7221"], "supercell_matrix": [[-3, -6, -3], [-3, 0, 3], [-3, 0, -3]], "nearest_image_Å": 16.3, "means_over_directions_in_HSE06": {"optical_permittivity": 11.22, "static_permittivity": 11.2}, "masses_of_one_band_and_valley_in_HSE06": {"electron": {"density_of_states": 0.32, "harmonic_mean": 0.26}, "hole": {"density_of_states": 0.57, "harmonic_mean": 0.22}}}, "notes_on_the_results": {"notes_with_values_in_HSE06_unless_they_name_another_method": ["In r²SCAN the level lies outside the gap, so one of the two charges would give up its carrier to a band.", "This level was among the lab check's worse misses: in HSE06 the electron's cross-section was at least 10 decades too small."]}, "run_times": ["HSE06 relaxation and search for lower electronic states in our DFT code, 2 runs (217 atoms): 44 to 53 s each on one H200.", "HSE06 relaxation and search for lower electronic states in our DFT code (217 atoms): 34 s on one H100.", "HSE06 in our DFT code: both charges' relaxations, the points of both curves, and the searches for lower electronic states (217 atoms): 476 s on one H100.", "HSE06 relaxation of the perfect supercell, and band edges in the primitive cell, in our DFT code (216 atoms): 14 s on one H100.", "HSE06 electron–phonon couplings with the band edges in our DFT code (217 atoms): 320 s on one H200.", "DD-r²SCAN in our DFT code: both charges' relaxations, the points of both curves, and the searches for lower electronic states (217 atoms): 561 s on one H200.", "DD-r²SCAN relaxation of the perfect supercell, and band edges in the primitive cell, in our DFT code (216 atoms): 19 s on one H200.", "HISS in our DFT code: both charges' relaxations, the points of both curves, and the searches for lower electronic states (217 atoms): 535 s on one H200.", "HISS relaxation of the perfect supercell, and band edges in the primitive cell, in our DFT code (216 atoms): 37 s on one H200.", "r²SCAN in our DFT code: both charges' relaxations, the points of both curves, and the searches for lower electronic states (217 atoms): 1,822 s on 32 vCPUs (AMD EPYC).", "r²SCAN relaxation of the perfect supercell, and band edges in the primitive cell, in our DFT code (216 atoms): 34 s on 32 vCPUs (AMD EPYC)."]}